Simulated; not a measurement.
{"formula": "ErLuAg2O4", "space_group": "P-3m1", "property": "refractive index and optical absorption", "method": {"name": "r²SCAN by independent particles, moved to HSE06's gap, without excitons, local fields, phonons or spin–orbit coupling", "program": "our DFT code", "known_error": "We have no test with 4f electrons held in the core, and in our tests on 54 other crystals with direct gaps over 1.2 eV, it missed the refractive index measured below the gap by 3% on average."}, "notes": ["The 4f electrons of Er are held in the core, so every transition from or to them is missing, and the real crystal can absorb light below these onsets.", "r²SCAN puts lutetium's filled 4f level too high, so it may form the valence top here or mix into it, where a real crystal's doesn't.", "The onsets share the error of HSE06's gap. In our tests on 80 compounds of Cu or Ag, HSE06 missed the measured gap by 0.35 eV on average, and was usually too narrow.", "The remaining notes are on the crystal's structure and ground state.", "Er is calculated as trivalent, with its 4f electrons held in the core, so their moment and levels are left out. Its PAW file is pslibrary's, regenerated with an added f projector that was set by agreement with VASP.", "r²SCAN puts Cu's and Ag's filled d levels too high, so such a compound's gap is typically 0.8 to 1.5 eV too narrow, and can close."], "structure": {"cell": {"a": 3.424, "c": 12.437}, "sites": [["Ag", "2d", "1/3", "2/3", 0.2505], ["Er", "1a", 0, 0, 0], ["Lu", "1b", 0, 0, 0.5], ["O", "2d", "1/3", "2/3", 0.0846], ["O", "2d", "1/3", "2/3", 0.4166]], "relaxed_in": "r²SCAN", "starting_structure": "a calculated one from the Open Quantum Materials Database"}, "values": {"refractive_index_at_long_wavelengths": 2.08, "electronic_permittivity": 4.34, "refractive_index_at_589_nm": 2.15, "refractive_index_at_589_nm_by_polarisation": {"across c": 2.18, "along c": 2.09}, "birefringence_at_long_wavelengths": 0.068, "birefringence_at_589_nm": 0.087, "abbe_number": 22, "onset_of_direct_absorption_at_1_per_μm_eV": 4.76, "onset_above_band_gap_eV": 1.15, "onset_of_direct_absorption_at_10_per_μm_eV": 4.83, "direct_absorption_at_589_nm_per_μm": 0, "efficiency_of_an_ideal_solar_cell_0.5_μm_thick_by_direct_absorption_percent": 0.0}, "ground_state": {"method": "r²SCAN", "program": "our DFT code", "energy_above_hull_meV_per_atom": 1, "magnetic_order_without_4f_moments": "none"}, "notes_on_the_results": {"notes": ["Every transition is moved up by 1.22 eV, which makes the least direct gap 4.09 eV, as in HSE06. The band gap in HSE06 is 3.62 eV, and without phonons nothing is absorbed between the two.", "The transition across r²SCAN's least direct gap, at Γ, is weak: its Kane energy 2|p|²/m is 0.09 eV, as a mean over polarisations (0.13 across c and 0.00 along c). That is summed over the 2 transitions within about 0.03 eV of the lowest. The first transition at that point whose mean Kane energy is 1 eV or more lies 0.76 eV higher.", "Direct absorption that is under 1 per μm, but can still matter in a thick piece, begins at the least direct gap of 4.09 eV.", "Some polarisation reaches 1 per μm at 4.76 eV, and at 5.01 eV all of them do, a spread of 0.25 eV. By axis, it is first reached at 4.76 eV across c and 5.01 eV along c.", "Up to 11 eV, the mean ε₂, smoothed by 0.1 eV, has peaks of 9.6 at 5.5 eV, 4.3 at 7.3 eV and 3.6 at 10.1 eV."]}, "run_times": {"this_property": ["Our DFT code, HSE06 single point with band energies (8 atoms, 98 k-points, bands at 5 k-points): 1.9 min on 16 vCPUs (Intel Xeon).", "Our DFT code, r²SCAN single point with independent-particle optics (8 atoms, 192 k-points, 86 bands, k·p interpolation between the k-points): 50 s on 4 vCPUs (Intel Xeon).", "Our DFT code, r²SCAN single point with independent-particle optics (8 atoms, 192 k-points, 1 k-point for the optics, 24 empty bands): 15 s on 4 vCPUs (Intel Xeon).", "Together these used 34 vCPU-minutes."]}}